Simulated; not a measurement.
{"formula": "Sr3WO6", "space_group": "R-3", "property": "relaxed structure and formation energy", "method": {"name": "r²SCAN", "program": "dft", "known_error": "On oxides and halides in our tests, it missed measured formation enthalpies by 0.07 eV per atom and volumes by 1% on average. Its competing phases and elements may have used any of our builds. Put on one zero, their energies agreed within 0.13 meV per atom in nine of ten, but about one magnetic run in fifty ended in another state."}, "notes": ["A learned potential took the relaxation's first steps, and DFT finished it. No distortion of lower symmetry was looked for, except any that an order of spins or orbitals brings, so the crystal may be unstable against one.", "The values with spin–orbit coupling rest on a further run, with no atom moved. All the others leave it out.", "The hull is built from a list of measured and predicted phases of these elements, in the same method. Most of those were relaxed by a learned potential and then loosely by DFT, which in a few left the potential's cell as it was.", "In our tests the cohesive energies of 22 transition metals missed by 0.4 eV per atom on average, and a compound carries its elements' errors in proportion.", "A label such as W1 counts that element's sites, in the structure's order.", "The formation energy is relative to fcc Sr (ferromagnetic in r²SCAN, unlike the real metal; the moments lower that metal by about 8 meV per Sr atom), bcc W and O₂ molecules.", "The relaxed crystal is itself among the listed phases, one from the Materials Project.", "In a wide-gap oxide of Ti, V, Nb, Ta, Mo or W, the gap in r²SCAN is typically 0 to 15% below the measured edge of absorption, by our tests."], "values": {"formation_energy_eV_per_atom": -2.971, "energy_above_hull_meV_per_atom": 22, "cohesive_energy_eV_per_atom": 6.01, "band_gap_eV": 3.69, "gap_is_direct": true, "least_direct_gap_eV": 3.69, "density_g_per_cm3": 5.63, "volume_Å3_per_atom": 16.0, "magnetic_order": "none", "formation_energy_with_spin_orbit_eV_per_atom": -2.966, "band_gap_with_spin_orbit_eV": 3.63, "least_direct_gap_with_spin_orbit_eV": 3.63, "dimensions_of_bonding": 3, "is_polar": false, "nearest_neighbours_Å": {"W–O": 1.93, "Sr–O": 2.46}, "neighbours": {"Sr": "6 O at 2.46 to 2.59 Å", "W1": "6 O at 1.93 Å [WO₆ octahedron]", "W2": "6 O at 1.94 Å [WO₆ octahedron]", "O1": "1 W at 1.93 Å and 3 Sr (1 at 2.48, 1 at 2.49 and 1 at 2.50 Å)", "O2": "1 W at 1.94 Å and 3 Sr (1 at 2.46, 1 at 2.51 and 1 at 2.59 Å)"}, "shortest_distances_of_other_pairs_Å": {"Sr–W": 3.42, "Sr–Sr": 3.62}, "lowest_mixture_of_other_formulas": [{"formula": "Sr2WO5", "space_group": "C2/m", "share_of_atoms": 0.8, "formation_energy_eV_per_atom": -2.97, "structure_is_from": "our own calculations"}, {"formula": "SrO", "space_group": "Fm-3m", "share_of_atoms": 0.2, "formation_energy_eV_per_atom": -2.976, "structure_is_from": "the Materials Project"}], "energy_above_that_mixture_meV_per_atom": 0}, "structure": {"cell": {"a": 9.828, "c": 11.479}, "sites": [["Sr", "18f", 0.0403, 0.2696, 0.2061], ["W", "3a", 0, 0, 0], ["W", "3b", 0, 0, 0.5], ["O", "18f", 0.0256, 0.1707, 0.9013], ["O", "18f", 0.0259, 0.1764, 0.4071]], "relaxed_in": "r²SCAN", "before_relaxation": {"source": "a calculated one from the Alexandria database", "space_group": "R-3", "cell": {"a": 9.936, "c": 11.643}, "sites": [["Sr", "18f", 0.0394, 0.2684, 0.2071], ["W", "3a", 0, 0, 0], ["W", "3b", 0, 0, 0.5], ["O", "18f", 0.0255, 0.1716, 0.9005], ["O", "18f", 0.0278, 0.1785, 0.4069]]}}, "notes_on_the_results": {"notes": ["Through its 6 O, Sr shares edges with 4 Sr and 2 W, and corners with 4 Sr (Sr–O–Sr 110 to 118°) and 2 W. Through its 6 O, each W shares edges with 6 Sr, and corners with 6 Sr.", "The crystal lies 22 meV per atom above another structure of this formula, one from the Materials Project in space group P1. That structure has a formation energy of −2.994 eV per atom and 14.3 Å³ per atom, and is listed with 60 atoms in its primitive cell. On its own mesh of k-points, that structure's gap is 3.5 eV in r²SCAN. The Materials Project or the COD lists a sample in that space group.", "No moments survive from a start with parallel spins.", "The band gap is direct, at the zone-boundary point k = (0.5, 0.5, 0). Here k is in the reciprocal axes of the conventional cell."]}, "run_times": {"relaxation_and_ground_state": ["The learned potential PET-MAD, first guess at the structure, which DFT may not use (20 atoms): 18 s on 4 vCPUs (AMD EPYC).", "r²SCAN single point, 2 runs (20 atoms): 9 s (3×3×3 k-mesh) and 15 s (32 k-points, spin-polarised) on 4 vCPUs (AMD EPYC).", "r²SCAN single point (20 atoms, 128 k-points): 7 s on 16 vCPUs (AMD EPYC).", "r²SCAN relaxation (20 atoms, 32 k-points, 4 steps): 6 s on 16 vCPUs (AMD EPYC).", "r²SCAN single point with band energies, 2 runs (20 atoms, 32 k-points): 10 s (bands at 49 k-points) and 11 s (bands at 55 k-points) on 16 vCPUs (AMD EPYC).", "r²SCAN single point with band energies (20 atoms, 32 k-points, bands at 19 k-points): 13 s on 4 vCPUs (AMD EPYC).", "r²SCAN+SOC single point with band energies (20 atoms, 3×3×3 k-mesh, bands at 11 k-points): 14 s on 16 vCPUs (AMD EPYC).", "Together these used 16 vCPU-minutes."]}}